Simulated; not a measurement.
{"formula": "Tb3Ga5O12", "space_group": "Ia-3d", "property": "effective masses", "method": {"name": "r²SCAN without spin–orbit coupling or phonons, as the bare bands' conductivity masses, averaged over each edge's carriers at 300 K", "program": "Our DFT code and BoltzTraP2 26.3.1"}, "notes": ["The distance to the next band is the least at one k-point, among the states within 0.1 eV of the edge.", "Real 4f levels, which are left out, can lie within the gap, and then take the place of a band edge.", "The remaining notes are on the crystal's structure and ground state.", "Tb is calculated as trivalent, with its 4f electrons held in the core, so their moment and levels are left out. Its PAW file is pslibrary's, regenerated with an added f projector that was set by agreement with VASP.", "Tb's filled 4f level can really lie above the anions' bands, and narrow the gap greatly.", "The gap in r²SCAN is usually too narrow, unless a real 4f level lies inside it."], "caution": "Some of these results are doubtful; see the notes after them.", "values": {"electron_mass_mₑ": 0.34, "electron_density_of_states_mass_mₑ": 0.33, "effective_density_of_conduction_states_at_300_K_per_cm3": 4.8e+18, "conduction_bottom_at": "Γ", "distance_to_the_next_conduction_band_eV": 1.11, "hole_mass_mₑ": 5.6, "hole_density_of_states_mass_mₑ": 9.7, "effective_density_of_valence_states_at_300_K_per_cm3": 7.6e+20, "valence_top_at": "Γ", "distance_to_the_next_valence_band_eV": 0.0}, "structure": {"cell": {"a": 12.304}, "sites": [["Tb", "24c", 0.125, 0, 0.25], ["Ga", "16a", 0, 0, 0], ["Ga", "24d", 0.375, 0, 0.25], ["O", "96h", 0.028, 0.0551, 0.6497]], "relaxed_in": "r²SCAN", "starting_structure": "a calculated one from the Materials Project"}, "ground_state": {"method": "r²SCAN", "program": "our DFT code", "energy_above_hull_meV_per_atom": 0, "magnetic_order_without_4f_moments": "none"}, "notes_on_the_results": {"notes": ["Three bands meet at the valence top, to within 5 meV."], "on_the_method": {"known_error": "We have no test on bands as narrow as its holes', whose masses depend strongly on the functional, and whose real carriers often hop as small polarons."}}, "run_times": {"this_property": ["Our DFT code, r²SCAN single point with band energies, 7 runs (80 atoms, 3×3×3 k-mesh): from 21 s (bands at 8 k-points) to 11 min (bands at 320 k-points) on 16 vCPUs (Intel Xeon), summing to 23 min.", "BoltzTraP2, band interpolation and Boltzmann transport (80 atoms, 23 bands, 103 irreducible k-points): 12 s on 4 vCPUs (Intel Xeon).", "Together these used 6.2 vCPU-hours."]}}